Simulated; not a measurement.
{"film": "IrSi", "face": "IrSi(011)", "precursor": "IrCp(CO)2", "co_reactants": ["SiH3CH3"], "abbreviations": {"CpH": "cyclopentadiene, C5H6", "Cp": "cyclopentadienyl, C5H5"}, "about": "A calculated cycle of thermal atomic layer deposition (ALD), in growth on one face of the film itself, so it says nothing of nucleation on another material. Its values are calculated, and use a measurement only where they say so. The precursor and the process may never have been tried, and volatility wasn't calculated. * marks an adsorbed species, (g) a gas and (s) a solid. Formulas show which atoms are joined, and no multiple bonds.", "caveat": "In rev-vdW-DF2's tests of this slab with Cl, CO and an adatom, a finer k-mesh than the energies' moved an energy of adsorption by up to 0.03 eV (1.6%), and more held layers by 0.07 eV (4.1%), where the percentages are of those energies' mean size.", "series": ["Thermal ALD on IrSi(011) with SiH3CH3, in which the metal's precursor changes", "Thermal ALD on IrSi(011) from IrCp(CO)2, in which the co-reactant changes", "Thermal ALD from IrCp(CO)2 and SiH3CH3, in which the film or its face changes"], "conditions": "IrCp(CO)2 at 10 Pa for 2 s, then SiH3CH3 at 100 Pa for 10 s, each followed by 5 s in vacuum.", "method": {"slab": "The slab was cut from the crystal at rev-vdW-DF2's lattice (a = 5.556, b = 3.295, c = 6.265 Å), and is 7.4 Å thick, with its lowest 50% of atoms held and Si outermost. In rev-vdW-DF2 it had the lowest surface energy, by only 1 to 3%, of 38 endings of 9 low-index faces that aren't polar, each in its smallest cell, at chemical potentials midway between those of the film's equilibria with its two neighbouring solids.", "dft": "Plane-wave PAW DFT in our DFT code. Each adsorbed fragment and each step was calculated alone on a slab about 11 to 14 Å wide. Learned potentials proposed poses and paths, and rev-vdW-DF2 gave the structures and the adsorbates' harmonic vibrations. r²SCAN+rVV10, optB88-vdW and RPBE are single points on those. optB88-vdW is close kin to rev-vdW-DF2, so their agreement shows little. RPBE has no dispersion, and can leave a molecule unbound on those structures, which acts as a false barrier to its landing, so its kinetics means little for bulky precursors.", "network": "The steps were listed by rule: the loss of each ligand, the scissions of small fragments, chosen transfers of H and of ligands, and the ways to volatile products. A step outside that list may be faster. A metal complex or silane that any of our cycles doses is taken only in the pose in which it lands, even where a step makes it on the face. Some have a form that is lower by 0.2 to about 2 eV, so such a step can be far too slow. A larger ligand breaks down only by the one or two routes that a rough search with the learned potential PET-MAD found easiest, and takes H in one order. That choice matters: for one Ru precursor, adding other cycles' carbon fragments cut the growth 7 to 600 times, and the precursor's own deposition thousands of times.", "rates": "Harmonic transition-state theory, on the adsorbates' own modes less a saddle's lowest, with those under 50 cm⁻¹ raised to that, and ideal gases with their full entropy. There's no tunnelling, and equivalent paths count once. Diffusion and a molecule's landing in its adsorbed state are assumed to have no barrier. An atom joins or leaves a solid, with no barrier, as a bare adatom. On a flat face a lone one usually lies well above the solid, so the last ligand may leave more easily at a real step or island. A metal atom can also do so with one of the face's O, as at a kink, and in a further run with one halogen. Either can give etching, which may or may not be real. Where DFT's layers of a compound film's own elements, or of Al or Zn, gather into islands, atoms also pass straight between those and the solids, which can speed etching as well as growth, though a step's values are a lone adatom's. Other atoms first have to leave theirs.", "simulation": "Our own mean-field rate equations, with 15 sites a nm² and nothing fitted to measurements, ran from the clean face for up to 100 cycles. Residues can go on building up for thousands, so even a growth that isn't marked as still changing may later fall, or stop. By-products never return, one with a metal, Si or B but no C or H leaves no faster than its vapour pressure in that functional allows (where it isn't also a reactant, and the calculated solids and 100 Pa of O2 can make it up; RPBE's is often many powers of ten above the others', and can give false etching), and the face keeps its structure. In a cycle, residues stay on top and block the face, and a solid that their chemical potentials favour is only noted. The precursor was also run by itself, on the steps that all its cycles on this face share, and once more with its metal's carbides, nitrides, oxides and phosphides free to grow and one atomic layer of the film within reach. Any carbon of its own can also become graphite, with no barrier, in a third such run, and in no other. In those three its own O, and its N except on a nitride, are crowded as its other fragments are. No other solid has a surface of its own, so the model can miss the growth of an oxide that ends a real window. The cycles ended sooner only where they repeated exactly, or were very slow to integrate. Any others are marked as still changing if their deposit varied by over 5% plus 0.005 atoms a nm² in the last 30, unless they swing. A swing's mean can depend on the time steps. The metal and each calculated compound of the film's two elements can grow, with no barrier to nucleation or to mixing, though a bare metal atom reaches a compound only through its pure solid, and one atomic layer of the earlier film can react in each cycle, or in the whole of a reactant's run by itself. Many windows rest on that depth. Si or B that nothing takes up stays adsorbed, so its dose limits itself by assumption. Bare foreign adatoms that are under 1e-20 a site name no solid, unless the face also holds islands of them, or bare carbon chains.", "crowding": "A fragment's binding weakens as in DFT's layers of it, or of one with the same two or more atoms other than H, and steeply beyond the densest, which a small cell can make too sharp for a large ligand. Any other, and NH3, is raised by the layer's spreading pressure times its van der Waals footprint, and if it's volatile by at most its binding. Any attraction in DFT's layers is left out, unless single atoms gather into islands. A gas with a calculated vapour pressure counts as volatile above 1e-4 Pa, a sharp switch that can itself start or stop the growth. Only this cycle's own layers lend their curves, so another cycle on this face may crowd the same fragment differently. A molecule that may lie on top of the layer takes almost no room, so one that evaporates slowly can pile up past a layer. A metal complex's saddle is raised as its reactants are, and any other by the mean of its two sides. There are no hydrogen bonds between unlike species, so NH3 and H2O are hindered too much. In 5678 of our rev-vdW-DF2 calculations of a fragment or a saddle in a layer of another, made after this rule was chosen, the mean rise was 0.52 eV, and 0.80 eV by this rule, whose mean error was 0.50 eV (77% of the rises' mean size). 40% of those layers were of O, CO, Cl or F, and 75% on pure metals. A full layer can jam, since a step's products need their whole size in it, which can give a false lack of growth. Growth can be very sensitive to those sizes: making one residue 7% smaller cut one cycle's a hundredfold, and giving fragments that differ only in H their own sizes, in place of one, moved some onsets by over 200 K, in several functionals alike. The model also assumes that H crowds only H, that bare metal atoms crowd only each other, that a co-reactant's own O, N, halogen, Si, B, Al or Zn species crowd only each other (but for O beside a halide or oxide precursor), and that all the rest crowd each other. In DFT's layers those groups do crowd each other. The assumption stands in for a real layer's defects and for reactions on top of it, so the groups' amounts can add up to more than a real face holds. One further run has a single group. Where a layer was calculated in two cells, and its lone fragment binds more strongly in the wider one than in the narrower, that gain is left out, as is any smaller repulsion."}, "checks_against_measurements": ["This model missed our pass mark against published processes (70% of each outcome right, and temperatures within 50 K, better than guessing their median and 75% in order). So did an earlier version, whose cases guided its changes. It ran at its own doses, on flat faces, and is fitted to no case, but wasn't built blind to any. Growth counted, self-limited or not, at any temperature that the paper tried, unless one foreign solid stayed favoured. The figures are rev-vdW-DF2's. Its new cases are too few for a pass. Of 6 processes that grew the metal, it grew it in 3, but all of those are just old cases with one more dose. In 6 that grew an oxide or a nitride, it grew no metal, but nothing else either. For 7 precursors, its temperatures of decomposition were a mean 219 K from the published ones (42% of the absolute temperature; +162 K with its sign), or 120 K (23%; +40 K) if their carbon can become graphite, against 85 K for guessing their median. Many of the published ones are only upper bounds, and one is disputed. On the old cases, which are no test of the changes, it grew the metal in 19 of the 24 that did (RPBE in 4, and rev-vdW-DF2 in 2 if every adsorbate crowds every other), and wrongly in 3 of the 11 that didn't. It was off by 78 K (16%; +58 K) in 18 lowest reported temperatures of growth, against 47 K for guessing, and by 267 K (50%; +255 K) in 8 of decomposition, or 126 K (24%; +37 K) with graphite, against 86 K. Temperatures outside 50 to 650 °C count as those ends, and without graphite 9 of the 15 precursors didn't decompose below 650 °C. Most of the processes that grew the metal burn the ligands of Ru, Rh or Ir, and none confirms the model's growth from a chloride, or of a silicide or an aluminide.", "Against the tabulated enthalpies of 26 whole reactions of 12 precursors (halides, carbonyls and RuO₄), for each molecule of precursor, the mean absolute error was 1.57 eV (47% of the mean size) in rev-vdW-DF2, 1.59 (47%) in r²SCAN+rVV10, 1.94 (57%) in optB88-vdW and 1.76 (52%) in RPBE. Every one was too far uphill in every method, so the methods' spread doesn't show this error. VASP repeated three of them in all but RPBE, and was a further 0.05 to 0.36 eV uphill (2% to 13% of the error). In rev-vdW-DF2, 93 differences between them of over 0.3 eV (5.1 on average) were 15% off, and 95% had the right sign. So rev-vdW-DF2 missed our pass mark (0.5 eV and 15%). For 3 that burn two precursors' ligands, the mean absolute error was 5.53 eV (8.9% of the mean size) in rev-vdW-DF2, 4.46 (7.1%) in r²SCAN+rVV10, 5.67 (9.1%) in optB88-vdW and 4.88 (7.8%) in RPBE. So rev-vdW-DF2 missed our pass mark (the same).", "Against 15 barriers of small molecules on Ru, Rh, Ir and NiAl, derived from measurements (three are those of functionals that match molecular beams, one of them RPBE), the mean absolute error was 0.41 eV (46% of the mean size) in rev-vdW-DF2, 0.50 (55%) in r²SCAN+rVV10, 0.35 (39%) in optB88-vdW and 0.16 (18%) in RPBE. On average rev-vdW-DF2 put the 7 from the gas 0.56 eV (77%) too low, the 5 splittings on the surface 0.29 eV (31%) too low and the 3 recombinations 0.28 eV (22%) too high. In rev-vdW-DF2, 29 differences between them of over 0.2 eV (0.87 on average) were 58% off, and 86% had the right sign. So rev-vdW-DF2 missed our pass mark (0.2 eV and 25%, with differences under 50% off and 85% right in sign). RPBE met it. Trends between faces are barely tested. No measured case had a halogen, a precursor or a large ligand, or was on Mo or a silicide.", "Against 9 binding energies of H, O and small molecules on Ru, Rh and Ir, derived from measurements, the mean absolute error was 0.33 eV (29% of the mean size) in rev-vdW-DF2, 0.49 (43%) in r²SCAN+rVV10, 0.33 (29%) in optB88-vdW and 0.29 (25%) in RPBE. In rev-vdW-DF2, all of them were too strong. RPBE's error is mostly that of NH₃ and two alkanes, which it binds too weakly or not at all. In rev-vdW-DF2, 7 differences between them of over 0.2 eV (0.61 on average) were 25% off, and 100% had the right sign. So rev-vdW-DF2 missed our pass mark (0.2 eV and 25%, with differences under 50% off and 85% right in sign). Trends between faces are barely tested. No measured case had a halogen, a precursor or a large ligand, or was on Mo or a compound."], "this_network": {"fragments": 68, "steps": {"with a saddle": 95, "with no saddle on their lowest proposed path": 5, "with an estimated top": 1}, "layers": 16}, "how_steps_are_given": "Each functional's list is the reaction energy and the barrier (electronic, in eV), and log10 of the rate constant per second at 200, 300 and 400 °C. All are for the bare face, and count from reactants that lie apart, so crowding changes them. A rate is the constant times each reactant's coverage, and a landing's is for one site at its dose's pressure. The bonds and the prefactor are rev-vdW-DF2's, and the prefactor goes with the electronic barrier at 300 °C. The lists of fastest steps rank only scissions, chosen transfers and desorption, and not additions or most other reverse steps, which may be faster.", "cycle": {"simulation": "rev-vdW-DF2's at 350 °C", "outcome": "self-limited growth, off the film's composition", "its last cycle's balance for each Ir atom, to two figures, without traces but with side reactions, which an endless supply of gas can make huge": "IrCp(CO)2(g) + 1.7 SiH3CH3(g) → 0.33 Ir3Si5(s) + CpH(g) + 0.69 C2H4(g) + 2 CO(g) + 2.9 H2(g)", "route": "One closed route along that cycle's net flows, for one unit of Ir3Si5. Others run beside it, so its net reaction needn't be the balance.", "net": {"reaction": "3 IrCp(CO)2(g) + 5 SiH3CH3(g) → Ir3Si5(s) + 3 CpH(g) + 5/2 C2H4(g) + 6 CO(g) + 17/2 H2(g)", "electronic energy, and free energy at 200, 300 and 400 °C with each gas at 1 bar, in eV": {"rev-vdW-DF2": [2.37, -5.38, -6.81, -8.23], "r²SCAN+rVV10": [2.94, -4.81, -6.24, -7.66], "optB88-vdW": [2.75, -5.0, -6.43, -7.85], "RPBE": [3.34, -4.41, -5.84, -7.26]}, "agreement": "The functionals agree on the sign at 300 °C, where they differ by up to 0.97 eV, or 15% of its mean size.", "by_other_methods": {"about": "Enthalpy at 298 K, partly from measurement. The gases and the solid's free atoms are in each method, in Gaussians, with rev-vdW-DF2's vibrations. The atoms condense by their elements' measured enthalpies of sublimation (CRC Handbook, 2000), and a compound forms from its elements in rev-vdW-DF2. It has no spin–orbit coupling, whose lowering of a heavy atom would put deposition further downhill. No rate or simulation uses it. Against the tabulated enthalpies of 12 reductions of gaseous halides and oxides by H₂, the mean absolute error was 0.46 eV (20% of the mean size) in ωB97M-V, 0.55 (23%) in ωB97M(2) and 0.35 (15%) in CCSD(T). So ωB97M-V missed our pass mark (0.5 eV and 15%). On the 26 reactions by which the slabs' methods were checked, the mean absolute error was 0.72 eV (21% of the mean size) in ωB97M-V, 0.85 (25%) in ωB97M(2) and 0.32 (9.4%) in CCSD(T). On the 3 that burn ligands, the mean absolute error was 1.68 eV (2.7% of the mean size) in ωB97M-V, 1.68 (2.7%) in ωB97M(2) and 0.32 (2.1%) in CCSD(T) (on the 1 that gave a value). No scored case had Rh or Ir.", "enthalpy_at_25_°C_eV": {"CCSD(T)": 0.93, "ωB97M-V": 1.11, "ωB97M(2)": 3.47}}}, "doses": [{"dose": "IrCp(CO)2", "sum": "3 IrCp(CO)2(g) + 5 Si* → Ir3Si5(s) + 3/2 CpH(g) + 3/2 cyclo[CCHCHCHCH]* + 6 CO(g)", "steps": [{"step": "IrCp(CO)2(g) → IrCp(CO)2*", "times": "3", "rev-vdW-DF2": [-2.42, 0.0, 3.7, 3.6, 3.6], "r²SCAN+rVV10": [-3.06, 0.0, 3.7, 3.6, 3.6], "optB88-vdW": [-2.03, 0.0, 3.7, 3.6, 3.6], "RPBE": [-0.28, 0.0, -1.1, -1.5, -1.8]}, {"step": "IrCp(CO)2* → Ir(CO)2* + (Cp)*", "times": "3", "rev-vdW-DF2": [-0.82, 0.27, 12.1, 12.6, 13.0], "r²SCAN+rVV10": [-0.71, 0.46, 10.0, 10.9, 11.5], "optB88-vdW": [-1.1, 0.08, 13.0, 13.1, 13.1], "RPBE": [-1.32, 0.03, 13.0, 13.1, 13.1], "bonds_at_the_saddle": "Ir–C 2.60 Å", "log10_prefactor": 15.0}, {"step": "Ir(CO)2* → Ir(CO)* + CO*", "times": "3", "rev-vdW-DF2": [0.51, 1.22, -0.7, 1.5, 3.1], "r²SCAN+rVV10": [0.63, 1.43, -2.9, -0.3, 1.6], "optB88-vdW": [0.49, 1.14, 0.1, 2.2, 3.7], "RPBE": [0.55, 1.2, -0.5, 1.7, 3.2], "bonds_at_the_saddle": "Ir–C 3.02 Å", "log10_prefactor": 12.3}, {"step": "Ir(CO)* + (Cp)* → IrCp(CO)*", "times": "3", "rev-vdW-DF2": [0.11, 0.47, 7.5, 8.4, 9.0], "r²SCAN+rVV10": [0.15, 0.38, 8.5, 9.2, 9.6], "optB88-vdW": [0.21, 0.62, 5.9, 7.0, 7.8], "RPBE": [0.45, 0.65, 5.6, 6.8, 7.6], "bonds_at_the_saddle": "Ir–C 2.47 Å", "log10_prefactor": 12.5}, {"step": "IrCp(CO)* → Ir(Cp)* + CO*", "times": "3", "note": "Its lowest proposed path had no saddle. Any further barrier is the height of a pose on that path over the lowest one.", "rev-vdW-DF2": [-0.46, 0.0, 13.0, 13.1, 13.1], "r²SCAN+rVV10": [-0.66, 0.0, 13.0, 13.1, 13.1], "optB88-vdW": [-0.45, 0.0, 13.0, 13.1, 13.1], "RPBE": [-1.1, 0.0, 13.0, 13.1, 13.1], "log10_prefactor": 13.1}, {"step": "Ir(Cp)* → Ir(cyclo[CCHCHCHCH])* + H*", "times": "3", "rev-vdW-DF2": [0.48, 1.57, -3.1, -0.4, 1.5], "r²SCAN+rVV10": [0.53, 1.74, -5.0, -2.0, 0.1], "optB88-vdW": [0.52, 1.59, -3.3, -0.6, 1.3], "RPBE": [0.98, 1.93, -7.0, -3.6, -1.3], "bonds_at_the_saddle": "C–H 1.49 Å", "log10_prefactor": 13.4}, {"step": "Ir(cyclo[CCHCHCHCH])* → Ir* + cyclo[CCHCHCHCH]*", "times": "3", "rev-vdW-DF2": [1.16, 1.57, -3.7, -0.8, 1.2], "r²SCAN+rVV10": [1.21, 1.79, -6.0, -2.7, -0.4], "optB88-vdW": [1.08, 1.45, -2.4, 0.3, 2.1], "RPBE": [1.18, 1.66, -4.6, -1.5, 0.6], "bonds_at_the_saddle": "Ir–C 2.97 Å", "log10_prefactor": 13.1}, {"step": "cyclo[CCHCHCHCH]* + H* → (Cp)*", "times": "3/2", "rev-vdW-DF2": [-0.3, 0.68, 6.0, 7.2, 8.0], "r²SCAN+rVV10": [-0.12, 1.02, 2.4, 4.3, 5.6], "optB88-vdW": [-0.42, 0.59, 7.0, 8.0, 8.8], "RPBE": [-0.39, 0.72, 5.5, 6.8, 7.8], "bonds_at_the_saddle": "C–H 1.54 Å", "log10_prefactor": 13.2}, {"step": "(Cp)* + H* → CpH*", "times": "3/2", "rev-vdW-DF2": [-0.41, 0.57, 7.0, 8.1, 8.8], "r²SCAN+rVV10": [-0.36, 0.68, 5.9, 7.1, 8.0], "optB88-vdW": [-0.42, 0.64, 6.4, 7.5, 8.3], "RPBE": [-0.34, 0.73, 5.4, 6.7, 7.6], "bonds_at_the_saddle": "C–H 1.60 Å", "log10_prefactor": 13.1}, {"step": "CpH* → CpH(g)", "times": "3/2", "rev-vdW-DF2": [1.88, 1.88, -0.7, 2.7, 5.0], "r²SCAN+rVV10": [2.28, 2.28, -4.9, -0.8, 2.0], "optB88-vdW": [1.73, 1.73, 0.9, 4.0, 6.1], "RPBE": [0.68, 0.68, 12.1, 13.1, 13.1], "log10_prefactor": 19.2}, {"step": "CO* → CO(g)", "times": "6", "rev-vdW-DF2": [1.51, 1.51, 0.9, 3.5, 5.4], "r²SCAN+rVV10": [1.62, 1.62, -0.3, 2.5, 4.5], "optB88-vdW": [1.44, 1.44, 1.6, 4.1, 5.9], "RPBE": [1.07, 1.07, 5.5, 7.3, 8.6], "log10_prefactor": 16.8}, {"step": "Ir* → Ir(s)", "times": "3", "reaction_energy_eV": {"rev-vdW-DF2": -1.2, "r²SCAN+rVV10": -1.33, "optB88-vdW": -1.1, "RPBE": -1.08}}, {"step": "3/5 Ir(s) + Si* → 1/5 Ir3Si5(s)", "times": "5", "reaction_energy_eV": {"rev-vdW-DF2": -0.43, "r²SCAN+rVV10": -0.56, "optB88-vdW": -0.44, "RPBE": -0.45}}]}, {"dose": "SiH3CH3", "sum": "3/2 cyclo[CCHCHCHCH]* + 5 SiH3CH3(g) → 3/2 CpH(g) + 5/2 C2H4(g) + 17/2 H2(g) + 5 Si*", "steps": [{"step": "SiH3CH3(g) → SiH3CH3*", "times": "5", "rev-vdW-DF2": [-0.39, 0.0, 5.1, 5.0, 5.0], "r²SCAN+rVV10": [-0.49, 0.0, 5.1, 5.0, 5.0], "optB88-vdW": [-0.41, 0.0, 5.1, 5.0, 5.0], "RPBE": [0.14, 0.14, 0.9, 1.4, 1.8]}, {"step": "SiH3CH3* → SiH2CH3* + H*", "times": "5", "rev-vdW-DF2": [-1.56, 0.04, 12.0, 12.0, 12.1], "r²SCAN+rVV10": [-1.88, 0.07, 11.7, 11.8, 11.9], "optB88-vdW": [-1.32, 0.04, 12.0, 12.1, 12.1], "RPBE": [-1.27, 0.1, 11.3, 11.5, 11.6], "bonds_at_the_saddle": "Si–H 1.52 Å", "log10_prefactor": 12.4}, {"step": "SiH2CH3* → SiHCH3* + H*", "times": "5", "note": "Its lowest proposed path had no saddle. Any further barrier is the height of a pose on that path over the lowest one.", "rev-vdW-DF2": [-0.27, 0.28, 10.3, 10.9, 11.3], "r²SCAN+rVV10": [-0.36, 0.3, 10.1, 10.7, 11.2], "optB88-vdW": [-0.23, 0.25, 10.7, 11.2, 11.6], "RPBE": [-0.21, 0.27, 10.5, 11.1, 11.5], "log10_prefactor": 13.4}, {"step": "SiHCH3* → SiCH3* + H*", "times": "5", "rev-vdW-DF2": [0.0, 0.45, 8.2, 8.9, 9.5], "r²SCAN+rVV10": [-0.06, 0.53, 7.3, 8.2, 8.9], "optB88-vdW": [0.1, 0.52, 7.4, 8.3, 9.0], "RPBE": [-0.11, 0.38, 8.9, 9.5, 10.0], "bonds_at_the_saddle": "Si–H 1.73 Å", "log10_prefactor": 12.9}, {"step": "SiCH3* → CH3* + Si*", "times": "5", "rev-vdW-DF2": [-0.09, 1.19, 0.1, 2.2, 3.8], "r²SCAN+rVV10": [-0.09, 1.31, -1.1, 1.2, 2.9], "optB88-vdW": [-0.09, 1.18, 0.2, 2.3, 3.8], "RPBE": [-0.01, 1.38, -1.9, 0.6, 2.3], "bonds_at_the_saddle": "C–Si 2.09 Å", "log10_prefactor": 12.7}, {"step": "CH3* → CH2* + H*", "times": "5", "rev-vdW-DF2": [0.6, 1.09, 1.6, 3.5, 4.8], "r²SCAN+rVV10": [0.44, 1.09, 1.6, 3.4, 4.7], "optB88-vdW": [0.77, 1.16, 0.9, 2.9, 4.2], "RPBE": [0.86, 1.27, -0.3, 1.9, 3.5], "bonds_at_the_saddle": "C–H 1.63 Å", "log10_prefactor": 13.0}, {"step": "CH2* → CH* + H*", "times": "5/2", "rev-vdW-DF2": [0.76, 1.2, 1.6, 3.6, 5.0], "r²SCAN+rVV10": [0.79, 1.27, 0.8, 3.0, 4.5], "optB88-vdW": [0.79, 1.28, 0.7, 2.9, 4.5], "RPBE": [0.85, 1.28, 0.8, 2.9, 4.5], "bonds_at_the_saddle": "C–H 1.63 Å", "log10_prefactor": 14.2}, {"step": "cyclo[CCHCHCHCH]* + H* → (Cp)*", "times": "3/2", "values": "as above"}, {"step": "(Cp)* + H* → CpH*", "times": "3/2", "values": "as above"}, {"step": "CpH* → CpH(g)", "times": "3/2", "values": "as above"}, {"step": "CH2* + CH* → CH2CH*", "times": "5/2", "rev-vdW-DF2": [-0.85, 0.66, 5.9, 7.1, 8.0], "r²SCAN+rVV10": [-0.84, 0.77, 4.8, 6.2, 7.2], "optB88-vdW": [-0.9, 0.6, 6.5, 7.6, 8.4], "RPBE": [-1.01, 0.62, 6.3, 7.5, 8.3], "bonds_at_the_saddle": "C–C 1.99 Å", "log10_prefactor": 13.0}, {"step": "CH2CH* + H* → C2H4*", "times": "5/2", "rev-vdW-DF2": [-0.15, 0.56, 7.1, 8.2, 8.9], "r²SCAN+rVV10": [0.01, 0.8, 4.6, 6.1, 7.1], "optB88-vdW": [-0.28, 0.49, 7.9, 8.8, 9.4], "RPBE": [-0.21, 0.56, 7.1, 8.2, 8.9], "bonds_at_the_saddle": "C–H 1.67 Å", "log10_prefactor": 13.1}, {"step": "C2H4* → C2H4(g)", "times": "5/2", "rev-vdW-DF2": [1.16, 1.16, 5.3, 7.4, 8.8], "r²SCAN+rVV10": [1.43, 1.43, 2.4, 5.0, 6.7], "optB88-vdW": [1.08, 1.08, 6.2, 8.1, 9.4], "RPBE": [0.47, 0.47, 12.7, 13.1, 13.1], "log10_prefactor": 17.6}, {"step": "2 H* → H2*", "times": "17/2", "rev-vdW-DF2": [0.66, 1.09, 2.3, 4.3, 5.7], "r²SCAN+rVV10": [0.99, 1.39, -0.9, 1.6, 3.5], "optB88-vdW": [0.51, 0.93, 3.9, 5.7, 6.9], "RPBE": [0.48, 1.01, 3.1, 5.0, 6.3], "bonds_at_the_saddle": "H–H 0.79 Å", "log10_prefactor": 13.9}, {"step": "H2* → H2(g)", "times": "17/2", "rev-vdW-DF2": [0.06, 0.06, 11.8, 11.7, 11.6], "r²SCAN+rVV10": [0.07, 0.07, 11.6, 11.6, 11.5], "optB88-vdW": [0.07, 0.07, 11.7, 11.6, 11.6], "RPBE": [-0.02, 0.0, 12.6, 12.4, 12.2], "log10_prefactor": 12.2}]}]}, "competing_reactions": {"fastest_steps_of_each_reactant_and_ligand": {"IrCp(CO)2*": [{"step": "IrCp(CO)2* → Ir(CO)2* + (Cp)*", "values": "as above"}, {"step": "IrCp(CO)2* → IrCp(CO)* + CO*", "rev-vdW-DF2": [-0.2, 0.37, 10.7, 11.5, 12.0], "r²SCAN+rVV10": [0.07, 0.58, 8.3, 9.5, 10.4], "optB88-vdW": [-0.4, 0.0, 13.0, 13.1, 13.1], "RPBE": [-0.32, 0.0, 13.0, 13.1, 13.1], "bonds_at_the_saddle": "Ir–C 2.63 Å", "log10_prefactor": 14.7}, {"step": "IrCp(CO)2* → Ir(cyclo[CCHCHCHCH])(CO)2* + H*", "rev-vdW-DF2": [-0.31, 1.12, 4.7, 6.6, 8.0], "r²SCAN+rVV10": [-0.27, 1.37, 2.1, 4.5, 6.2], "optB88-vdW": [-0.41, 0.84, 7.7, 9.1, 10.1], "RPBE": [-0.57, 0.52, 11.1, 12.0, 12.5], "bonds_at_the_saddle": "C–H 1.45 Å", "log10_prefactor": 16.5}, {"step": "IrCp(CO)2* → IrCp(CO)2(g)", "rev-vdW-DF2": [2.42, 2.42, -5.2, -0.7, 2.5], "r²SCAN+rVV10": [3.06, 3.06, -11.9, -6.3, -2.3], "optB88-vdW": [2.03, 2.03, -1.0, 2.8, 5.4], "RPBE": [0.28, 0.28, 13.0, 13.1, 13.1], "log10_prefactor": 20.6}], "SiH3CH3*": [{"step": "SiH3CH3* → SiH3CH3(g)", "rev-vdW-DF2": [0.39, 0.39, 11.5, 12.1, 12.4], "r²SCAN+rVV10": [0.49, 0.49, 10.4, 11.2, 11.7], "optB88-vdW": [0.41, 0.41, 11.3, 11.9, 12.3], "RPBE": [-0.14, 0.0, 13.0, 13.1, 13.1], "log10_prefactor": 15.5}, {"step": "SiH3CH3* → SiH2CH3* + H*", "values": "as above"}, {"step": "SiH3CH3* → SiH3* + CH3*", "note": "In DFT further bonds parted beyond its top.", "rev-vdW-DF2": [-1.53, 1.51, -3.6, -0.8, 1.1], "r²SCAN+rVV10": [-1.81, 1.5, -3.5, -0.7, 1.2], "optB88-vdW": [-1.36, 1.61, -4.6, -1.7, 0.4], "RPBE": [-1.3, 1.75, -6.1, -2.9, -0.7], "bonds_at_the_saddle": "C–Si 2.38 Å", "log10_prefactor": 12.5}], "(Cp)*": [{"step": "(Cp)* → cyclo[CCHCHCHCH]* + H*", "rev-vdW-DF2": [0.3, 0.99, 4.2, 5.8, 7.0], "r²SCAN+rVV10": [0.12, 1.14, 2.6, 4.5, 5.9], "optB88-vdW": [0.42, 1.01, 3.9, 5.6, 6.8], "RPBE": [0.39, 1.11, 2.9, 4.7, 6.1], "bonds_at_the_saddle": "C–H 1.54 Å", "log10_prefactor": 14.5}], "CO*": [{"step": "CO* → CO(g)", "values": "as above"}, {"step": "CO* → C* + O*", "rev-vdW-DF2": [1.82, 2.46, -13.0, -8.5, -5.4], "r²SCAN+rVV10": [1.65, 2.65, -15.1, -10.2, -6.8], "optB88-vdW": [1.86, 2.35, -11.9, -7.6, -4.6], "RPBE": [1.94, 2.48, -13.2, -8.7, -5.5], "bonds_at_the_saddle": "C–O 2.24 Å", "log10_prefactor": 13.1}]}, "the_precursor_alone": {"about": "One dose and purge of the precursor on the clean face at 400 °C, in rev-vdW-DF2's simulation.", "gases_given_off_less_taken_up_per_nm2": {"CO(g)": 21, "IrCp(CO)2(g)": -10, "CpH(g)": 4.6, "CH2CHCCH(g)": 1.8, "C2H2(g)": 0.65, "H2(g)": 0.044, "C2H4(g)": 0.0067}, "left_on_each_nm2": {"cyclo[CCHCHCHCH]*": 3.3, "C2*": 0.42, "CHCHCCH*": 0.3, "cyclo[CH(Si)CHCHCHCH]*": 0.22, "CHCHCHCCH*": 0.14, "Ir(cyclo[CCHCHCHCH])*": 0.056}, "one_of_its_routes": "1/2 IrSi(s) + IrCp(CO)2(g) → 1/2 Ir3Si(s) + 1/2 CpH(g) + 1/2 cyclo[CCHCHCHCH]* + 2 CO(g)", "steps": [{"step": "IrCp(CO)2(g) → IrCp(CO)2*", "values": "as above"}, {"step": "IrCp(CO)2* → Ir(CO)2* + (Cp)*", "values": "as above"}, {"step": "Ir(CO)2* → Ir(CO)* + CO*", "values": "as above"}, {"step": "Ir(CO)* + (Cp)* → IrCp(CO)*", "values": "as above"}, {"step": "IrCp(CO)* → Ir(Cp)* + CO*", "values": "as above"}, {"step": "Ir(Cp)* → Ir(cyclo[CCHCHCHCH])* + H*", "values": "as above"}, {"step": "Ir(cyclo[CCHCHCHCH])* → Ir* + cyclo[CCHCHCHCH]*", "values": "as above"}, {"step": "cyclo[CCHCHCHCH]* + H* → (Cp)*", "times": "1/2", "values": "as above"}, {"step": "(Cp)* + H* → CpH*", "times": "1/2", "values": "as above"}, {"step": "CpH* → CpH(g)", "times": "1/2", "values": "as above"}, {"step": "CO* → CO(g)", "times": "2", "values": "as above"}, {"step": "Ir* → Ir(s)", "values": "as above"}, {"step": "3/2 IrSi(s) → 1/2 Ir3Si(s) + Si*", "times": "1/3", "reaction_energy_eV": {"rev-vdW-DF2": 0.74, "r²SCAN+rVV10": 0.88, "optB88-vdW": 0.78, "RPBE": 0.75}}, {"step": "3 Ir(s) + Si* → Ir3Si(s)", "times": "1/3", "reaction_energy_eV": {"rev-vdW-DF2": -0.91, "r²SCAN+rVV10": -1.09, "optB88-vdW": -0.86, "RPBE": -0.95}}]}, "by_thermodynamics": {"about": "Each reactant's most favourable overall reaction by itself or with the film, whatever its rate, among the calculated solids and this network's gases, by rev-vdW-DF2's free energy at 300 °C.", "IrCp(CO)2": {"reaction": "2 IrSi(s) + IrCp(CO)2(g) → Ir3Si(s) + SiO2(s) + 23/4 C(s) + 5/4 CH4(g)", "electronic energy, and free energy at 200, 300 and 400 °C with each gas at 1 bar, in eV": {"rev-vdW-DF2": [-7.31, -6.77, -6.66, -6.54], "r²SCAN+rVV10": [-7.84, -7.29, -7.19, -7.07], "optB88-vdW": [-7.55, -7.01, -6.9, -6.78], "RPBE": [-5.24, -4.69, -4.59, -4.47]}, "agreement": "The functionals agree on the sign at 300 °C, where they differ by up to 2.60 eV, or 41% of its mean size."}, "SiH3CH3": {"reaction": "SiH3CH3(g) → SiC(s) + 3 H2(g)", "electronic energy, and free energy at 200, 300 and 400 °C with each gas at 1 bar, in eV": {"rev-vdW-DF2": [-0.01, -1.2, -1.38, -1.57], "r²SCAN+rVV10": [0.08, -1.11, -1.29, -1.48], "optB88-vdW": [0.03, -1.17, -1.35, -1.53], "RPBE": [0.6, -0.59, -0.77, -0.96]}, "agreement": "The functionals agree on the sign at 300 °C, where they differ by up to 0.61 eV, or 51% of its mean size."}}, "decomposition_in_the_gas": {"method": "Single points in Gaussian bases in our DFT code, on PBE0-D3(BJ) structures, for the single steps that a search with the learned potential OrbMol-v2 found likeliest. Saddles have transition-state theory's rates, and bonds that break without one a ceiling, from rejoining at every collision. The rates are for 10 Pa of the vapour in 100 Pa of N2, and are forward ones alone, so less is lost where the products rejoin. Surfaces, chains and routes of several steps aren't counted, and can be far faster. Against 5 measured rates of silanes' and aluminium alkyls' eliminations at high pressure, the rates were off by a mean factor of 18.1 in ωB97M-V, 19.8 in PBE0-D3(BJ) and 86.0 in r²SCAN-D4. As free-energy barriers, in ωB97M-V, 8 differences between them of over 0.2 eV (0.68 on average) were 29% off, and 100% had the right sign. So ωB97M-V missed our pass mark (tenfold, with differences under 50% off and 85% right in sign). No transition metal's rate was checked, nor the slowing at low pressure. These rates aren't in the simulation.", "IrCp(CO)2": {"fastest_at_400_°C": "IrCp(CO)2 → IrCp(CO) + CO", "doubts": ["Some of these results are doubtful; see the notes after them."], "log10 of a ceiling on the calculated channels' forward rate per second at 200, 300 and 400 °C": {"ωB97M-V": [-11.3, -6.1, -2.4], "PBE0-D3(BJ)": [-14.3, -8.5, -4.5], "r²SCAN-D4": [-14.4, -8.6, -4.6], "ωB97M(2)": [-14.0, -8.3, -4.4], "CCSD(T)": [-12.7, -7.2, -3.4]}, "notes_on_the_results": {"doubts": ["The fastest channel, IrCp(CO)2 → IrCp(CO) + CO, needs a change of spin, so its real rate may be lower by many powers of ten."]}}, "SiH3CH3": {"fastest_at_400_°C": "SiH3CH3 → SiHCH3 + H2", "doubts": ["This molecule is one of the check's. At 915 °C and high pressure, ωB97M-V's rate for single molecules is 1.8 times too slow."], "log10 of the calculated channels' forward rate per second at 200, 300 and 400 °C": {"ωB97M-V": [-14.1, -9.2, -5.7], "PBE0-D3(BJ)": [-12.9, -8.2, -4.9], "r²SCAN-D4": [-12.6, -7.9, -4.7], "ωB97M(2)": [-15.1, -10.0, -6.4], "CCSD(T)": [-14.6, -9.5, -6.0]}}}}, "simulated_growth": {"about": "Simulated every 25 °C. Growth is the metal's atoms a nm² in the last cycle, and counts from 0.15. It's unlimited, as in chemical vapour deposition, if it's over 30 or if a dose of the precursor by itself still deposits over a quarter as much after 200 to 1,900 s of it, on the shared steps, which lack any traps or routes that this cycle's add. That deposit may then still be changing, by tenfold or more. What one reactant deposits otherwise is named at about that share, and etching is a net loss of the metal. Such rates assume an endless supply of gas. Self-limited growth needn't be saturated, since the cycle may clear the residues that stop a reactant by itself. A window is where growth is self-limited, the metal's share of the deposit is within 9 at.% of the film's, the precursor doesn't go on depositing with its residues, and no foreign solid is named. One is named only if it's favoured at the end of every dose (in unlimited growth, of the precursor's), among the elements and the incomplete set of compounds, nearly all binary, that were calculated. The face also has to hold over one atom a nm² of each of its foreign elements, even if only in whole ligands, so a solid may be favoured within a window too. Of several, the one that gains most for each of its atoms is named, though another may be more stable. Where the cycles swing, and no solid passes that test in all of them, one that passes it in over half of them is named. Wherever growth passed those tests as self-limited, up to five cycles were also run with the precursor's dose 100 times as long, and likewise with that of any co-reactant with Al or Zn. The precursor's part of a deposit is its metal, and that co-reactant's is all the rest. Unless that part was then under 4.5 atoms a nm², or under 7.5 times the usual growth, whole runs followed with the dose 10 and 100 times as long, and one that swings gives its mean. A rise from one length to the next is steep if each usual dose's length adds over 0.15 atoms a nm², and over a quarter of the usual growth. Growth doesn't count as self-limited where that part passes 45 atoms a nm² (80 for the precursor on a metal, with a co-reactant of Si or B, or with one of Al or Zn where the precursor alone deposits under 0.15) with or after a steep rise, even if it then levels off. Where the hundredfold dose gave under 45, but over 13.5 and over 22.5 times the usual growth, a dose 1,000 times as long was run too, which counts only if its own rise is steep. All those runs start from the clean face, which a longer dose can poison sooner, so a rise can be missed. The amounts are given up to 400 °C, and not for the further runs. All four functionals put every checked deposition from a halide, a carbonyl or RuO4 too far uphill, by about half of its enthalpy's mean size, so a lack of growth, or etching, may be false even where they agree.", "doubt": "Any metal from the precursor by itself grows at this compound face's rates, though it would soon cover the face, so such growth may be false. As the precursor lands, a ligand already lets go of much of its hold on the metal, so its binding includes that, and its first barriers aren't those of the whole molecule. Whether a search finds such a form is partly chance, and can make similar precursors' binding differ by over 2 eV. The precursor's carbon has no sink in the model's main runs, so any that stays shuts the face, and limits the growth by assumption. A lack of deposition by the precursor alone, or a window's upper end, is therefore no sign that it's stable. In the other limit, if its carbon can also become graphite with no barrier, which may be too easy, the precursor alone first goes on depositing at 350 °C in rev-vdW-DF2. Only bare C atoms and chains become graphite, so any other fragments can jam the face, and delay that by over 100 K.", "rev-vdW-DF2": {"outcomes": {"50 °C": "no growth of IrSi", "75 to 250 °C": "no growth of IrSi, with solid C favoured", "275 to 325 °C": "self-limited growth, off the film's composition, with solid C favoured", "350 to 425 °C": "self-limited growth, off the film's composition", "450 °C": "growth, off the film's composition; a dose converts or removes nearly all of the main solid within reach, so the amounts may depend on that assumed depth; the deposit rises steeply with a longer dose of IrCp(CO)2, to several layers", "475 to 650 °C": "unlimited growth, off the film's composition, with solid C favoured; a dose converts or removes nearly all of the main solid within reach, so the amounts may depend on that assumed depth"}, "°C": [100, 150, 200, 250, 300, 350, 400], "Ir in a cycle": [0, 0, 0.0056, 0.054, 1.7, 7.1, 12], "Si in a cycle": [0, 0, 0, 0.09, 2.8, 12, 20], "Ir from the precursor alone, with no sink for its carbon": [0, 0, 0.0075, 0.026, 0.0083, 0.082, 0.6], "Ir from the precursor alone, if its residues can form solids, and its carbon graphite, with no barrier": [0, 0, 0.0075, 0.026, 0.01, 0.3, 3.9], "atoms a nm² in a cycle with longer doses of IrCp(CO)2": {"275 °C": {"times as long": [1, 10, 100], "Ir": [0.32, 0.85, 10], "Si": [0.53, 1.4, 16]}, "300 °C": {"times as long": [1, 10, 100], "Ir": [1.7, 5.6, 16], "Si": [2.8, 9.3, 27]}}, "where_the_layer_swings_from_cycle_to_cycle_so_that_the_last_ones'_mean_is_given": "275 °C", "C left in broken ligands by its first dose": [11, 11, 10, 9.1, 7.4, 18, 21], "at_250_°C_where_the_cycles_give_no_growth": {"left_on_each_nm2": {"SiCH3*": 6.5, "Ir(Cp)*": 2.6, "Ir(cyclo[CCHCHCHCH])*": 0.3, "Si*": 0.21}, "most_limiting_step": "2 H* → H2*, in the dose and purge of SiH3CH3. Its barrier on the bare face is 1.09 eV. Made ten times faster both ways, it raises the growth a few cycles later from 0.054 to 0.1, the most of 21 tried that pile up no residue. Over the last 20 of 200 more cycles the mean growth is 0.1 with that haste, and 0.054 without."}}, "r²SCAN+rVV10": {"outcomes": {"50 to 100 °C": "no growth of IrSi", "125 to 350 °C": "no growth of IrSi, with solid C favoured", "375 to 500 °C": "self-limited growth, off the film's composition, with solid C favoured", "525 °C": "growth, off the film's composition, with solid C favoured; a dose converts or removes nearly all of the main solid within reach, so the amounts may depend on that assumed depth; the deposit rises steeply with a longer dose of IrCp(CO)2, to several layers", "550 to 650 °C": "unlimited growth, off the film's composition, with solid C favoured; a dose converts or removes nearly all of the main solid within reach, so the amounts may depend on that assumed depth"}, "°C": [100, 150, 200, 250, 300, 350, 400], "Ir in a cycle": [0, 0, 0, 0, 0, 0.12, 2.0], "Si in a cycle": [0, 0, 0, 0.0052, 0, 0.2, 3.4], "Ir from the precursor alone, with no sink for its carbon": [0, 0, 0, 0.0099, 0.0091, 0.015, 0.0093], "Ir from the precursor alone, if its residues can form solids, and its carbon graphite, with no barrier": [0, 0, 0, 0.0099, 0.0091, 0.025, 0.44], "atoms a nm² in a cycle with longer doses of IrCp(CO)2": {"375 °C": {"times as long": [1, 10, 100], "Ir": [0.63, 3.0, 9.5], "Si": [1.0, 5.1, 16]}}, "C left in broken ligands by its first dose": [6.9, 7.6, 8.4, 9.2, 6.8, 4.7, 8.8], "at_350_°C_where_the_cycles_give_no_growth": {"left_on_each_nm2": {"Si*": 13, "Ir(Cp)*": 2.8, "SiCH3*": 0.93, "Ir(cyclo[CCHCHCHCH])*": 0.17}, "most_limiting_step": "2 H* → H2*, in the dose and purge of SiH3CH3. Its barrier on the bare face is 1.39 eV. Made ten times faster both ways, it raises the growth a few cycles later from 0.12 to 0.24, the most of 16 tried that pile up no residue. Over the last 20 of 200 more cycles the mean growth is 0.23 with that haste, and 0.12 without."}}, "optB88-vdW": {"outcomes": {"50 °C": "no growth of IrSi, with solid SiO2 favoured", "75 to 225 °C": "no growth of IrSi, with solid C favoured", "250 to 300 °C": "self-limited growth, off the film's composition, with solid C favoured", "325 to 400 °C": "self-limited growth, off the film's composition", "425 to 450 °C": "self-limited growth, off the film's composition; a dose converts or removes nearly all of the main solid within reach, so the amounts may depend on that assumed depth", "475 °C": "growth, off the film's composition; a dose converts or removes nearly all of the main solid within reach, so the amounts may depend on that assumed depth; the deposit rises steeply with a longer dose of IrCp(CO)2, to several layers", "500 to 650 °C": "unlimited growth, off the film's composition, with solid C favoured; a dose converts or removes nearly all of the main solid within reach, so the amounts may depend on that assumed depth"}, "°C": [100, 150, 200, 250, 300, 350, 400], "Ir in a cycle": [0, 0, 0.01, 0.44, 3.5, 8.5, 12], "Si in a cycle": [0, 0, 0.027, 0.71, 5.8, 14, 19], "Ir from the precursor alone, with no sink for its carbon": [0, 0, 0.011, 0.015, 0, 0.029], "Ir from the precursor alone, if its residues can form solids, and its carbon graphite, with no barrier": [0, 0, 0.011, 0.015, 0.005, 0.26, 2.2], "atoms a nm² in a cycle with longer doses of IrCp(CO)2": {"250 °C": {"times as long": [1, 10, 100], "Ir": [0.44, 0.98, 6.0], "Si": [0.71, 1.6, 6.9]}, "275 °C": {"times as long": [1, 10, 100], "Ir": [1.8, 4.3, 18], "Si": [2.9, 7.0, 26]}}, "C left in broken ligands by its first dose": [13, 13, 8.4, 2.8, 7.9, 19, 18], "at_225_°C_where_the_cycles_give_no_growth": {"left_on_each_nm2": {"SiCH3*": 6.6, "Ir(Cp)*": 2.9, "Ir(cyclo[CCHCHCHCH])*": 0.14, "H*": 0.084}, "most_limiting_step": "2 H* → H2*, in the dose and purge of SiH3CH3. Its barrier on the bare face is 0.93 eV. Made ten times faster both ways, it raises the growth a few cycles later from 0.076 to 0.12, the most of 22 tried that pile up no residue. Over the last 20 of 200 more cycles the mean growth is 0.12 with that haste, and 0.077 without."}}, "RPBE": {"outcomes": {"50 to 125 °C": "no growth of IrSi", "150 to 400 °C": "no growth of IrSi, with solid C favoured", "425 °C": "unlimited growth, off the film's composition, with solid C favoured", "450 to 650 °C": "unlimited growth, off the film's composition"}, "°C": [100, 150, 200, 250, 300, 350, 400], "Ir in a cycle": [0, 0, 0, 0, 0, 0.012, 0.13], "Si in a cycle": [0, 0, 0, 0, 0, 0.021, 0.22], "Ir from the precursor alone, with no sink for its carbon": [0, 0, 0, 0, 0, 0.018, 0.069], "Ir from the precursor alone, if its residues can form solids, and its carbon graphite, with no barrier": [0, 0, 0, 0, 0, 0.014, 0.045], "C left in broken ligands by its first dose": [1.3, 1.0, 0.59, 0.095, 0.054, 0.15, 0.35], "at_400_°C_where_the_cycles_give_no_growth": {"left_on_each_nm2": {"Si*": 10, "CHCHCH*": 0.3, "Ir(Cp)*": 0.27}}}, "rev-vdW-DF2, if every adsorbate crowds every other": {"50 to 150 °C": "no growth of IrSi", "175 to 275 °C": "no growth of IrSi, with solid C favoured", "300 °C": "self-limited growth, off the film's composition, with solid C favoured", "325 to 350 °C": "no growth of IrSi, with solid C favoured", "375 °C": "no growth of IrSi", "400 to 425 °C": "self-limited growth, off the film's composition, with solid C favoured; a dose converts or removes nearly all of the main solid within reach, so the amounts may depend on that assumed depth", "450 to 475 °C": "growth, off the film's composition, with solid C favoured; a dose converts or removes nearly all of the main solid within reach, so the amounts may depend on that assumed depth; the deposit rises steeply with a longer dose of IrCp(CO)2, to several layers", "500 °C": "growth, off the film's composition; a dose converts or removes nearly all of the main solid within reach, so the amounts may depend on that assumed depth; the deposit rises steeply with a longer dose of IrCp(CO)2, to several layers", "525 to 650 °C": "no growth of IrSi"}}, "one_simulated_cycle": {"about": "Cycle 4 of rev-vdW-DF2's simulation at 350 °C, on each nm². Only the largest amounts are given.", "doses": [{"dose": "IrCp(CO)2", "gases_given_off_less_taken_up": {"CO(g)": 14, "IrCp(CO)2(g)": -7.1, "CpH(g)": 2.8, "CH2CHCCH(g)": 0.067, "C2H2(g)": 0.063, "H2(g)": 0.0061}, "left_after_its_purge": {"Si*": 3.4, "cyclo[CCHCHCHCH]*": 2.5, "cyclo[CH(Si)CHCHCHCH]*": 1.5, "CHCHCCH*": 0.18, "CHCHCHCCH*": 0.087, "CHCHCH*": 0.085}, "change_in_solids": {"Ir3Si5(s)": 1.2, "Ir3Si4(s)": 0.58, "Ir4Si5(s)": 0.44, "IrSi(s)": 0.1}}, {"dose": "SiH3CH3", "gases_given_off_less_taken_up": {"H2(g)": 21, "SiH3CH3(g)": -12, "C2H4(g)": 4.9, "CpH(g)": 4.6, "CH4(g)": 0.097, "CH3CHCH2(g)": 0.0084}, "left_after_its_purge": {"Si*": 15, "CHCHCH*": 0.083}, "change_in_solids": {"Ir3Si5(s)": 1.2, "Ir3Si4(s)": -0.58, "Ir4Si5(s)": -0.44, "IrSi(s)": -0.1}}]}, "simulated_window_up_to_400_°C": {"rev-vdW-DF2": "none", "r²SCAN+rVV10": "none", "optB88-vdW": "none", "RPBE": "none", "agreement": "No functional has one.", "rev-vdW-DF2, if every adsorbate crowds every other": "none", "self-limited growth, without the window's other conditions": {"rev-vdW-DF2": "275 to 400 °C", "r²SCAN+rVV10": "375 to 400 °C", "optB88-vdW": "250 to 400 °C", "RPBE": "none"}}}